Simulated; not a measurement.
{"formula": "SrAlSi2", "space_group": "Pnma", "property": "plasma frequency and Fermi velocity", "method": {"name": "r²SCAN", "program": "The DFT code and BoltzTraP2 26.3.1", "known_error": "In our tests on 28 metals, its plasma frequencies missed the measured ones by 13% in the median and were mostly too high, most of all in the magnets Fe and FeSn, at 1.7 and 2.6 times the measured."}, "notes": ["BoltzTraP2 interpolated the bands from 6909 irreducible k-points. The sums over the Fermi surface are at 300 K, without spin–orbit coupling. The plasma frequency is Drude's, unscreened. All electrons are taken to have one mean free path λ, which isn't calculated. Correlations that make electrons heavier are left out."], "caution": "The crystal's structure or ground state is in some doubt; see the notes after the results.", "structure": {"cell": {"a": 14.635, "b": 4.111, "c": 11.643}, "sites": [["Sr", "4c", 0.0717, 0.25, 0.2497], ["Sr", "4c", 0.2915, 0.25, 0.4654], ["Al", "4c", 0.0518, 0.25, 0.5652], ["Al", "4c", 0.3296, 0.25, 0.1749], ["Si", "4c", 0.0391, 0.25, 0.9736], ["Si", "4c", 0.0959, 0.25, 0.78], ["Si", "4c", 0.2578, 0.25, 0.74], ["Si", "4c", 0.3815, 0.25, 0.9719]], "relaxed_in": "r²SCAN", "starting_structure": "a calculated one from the Alexandria database"}, "values": {"plasma_frequency_eV": 1.57, "rms_fermi_velocity_1e5_m_per_s": 3.17, "resistivity_times_mean_free_path_1e-16_ohm_m2": 70.8, "lowest_plasma_frequency_eV": 1.07, "highest_plasma_frequency_eV": 2.09, "resistivity_times_mean_free_path_along_best_axis_1e-16_ohm_m2": 45.8, "resistivity_times_mean_free_path_along_worst_axis_1e-16_ohm_m2": 124}, "ground_state": {"method": "r²SCAN", "program": "dft", "energy_above_hull_meV_per_atom": 89, "magnetic_order": "none"}, "notes_on_the_results": {"notes": ["The plasma frequency is 2.09 eV along b, 1.39 along c and 1.07 along a, with a root mean square of 1.57. On their own k-mesh, these sums have 0.21 states per eV and atom at the Fermi level.", "The resistivity times λ is 45.8 × 10⁻¹⁶ Ω m² along b, 80.4 along c and 124 along a, with a harmonic mean of 70.8.", "The remaining notes are on the crystal's structure and ground state.", "Another structure of this formula, one from Alexandria in space group P-3m1, lies 76 meV per atom below the crystal."]}, "run_times": {"this_property": ["r²SCAN single point with band energies, 22 runs (32 atoms, 72 k-points): from 26 s (bands at 30 k-points) to 6.2 min (bands at 863 k-points) on 16 vCPUs (Intel Xeon), summing to 58 min.", "BoltzTraP2, band interpolation and Boltzmann transport, 6 runs (32 atoms): from 4 s (11 bands, 30 irreducible k-points) to 62 s (14 bands, 2,553 irreducible k-points) on 4 vCPUs (AMD EPYC), summing to 91 s.", "BoltzTraP2, band interpolation and Boltzmann transport (32 atoms, 14 bands, 6,909 irreducible k-points): 2.6 min on 32 vCPUs (AMD EPYC).", "Together these used 17 vCPU-hours."]}}